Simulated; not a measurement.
{"formula": "CsRb4H5", "space_group": "Immm", "property": "electric field gradients and quadrupole couplings", "method": {"name": "r²SCAN+rVV10", "program": "dft", "known_error": "In our tests on 74 crystals, 83 quadrupole couplings of various elements lay typically 10% from the measured ones, and within 25% four times in five, though small ones can be far off."}, "notes": ["The gradients are for atoms at rest. Vzz is the tensor's principal value of largest size. A coupling is the size of eQVzz/h, for the isotope's tabulated quadrupole moment Q (Stone, IAEA, INDC(NDS)-0833, 2021). A site's number counts its element's sites in the structure's order.", "Our tests had no ²H.", "The remaining notes are on the crystal's structure and ground state.", "The gap in r²SCAN+rVV10 is typically 20 to 30% too narrow, by our tests."], "caution": "Some of these results are doubtful; see the notes after them.", "values": {"sites": {"Cs": {"Vzz_1e21_V_per_m2": 4.51, "asymmetry": 0.36, "isotope": "133Cs", "quadrupole_coupling_size_MHz": 0.374, "highest_NQR_line_MHz": 0.079}, "Rb1": {"Vzz_1e21_V_per_m2": -0.89, "asymmetry": 0.84, "Vzz_axis": "along a", "isotope": "87Rb", "quadrupole_coupling_size_MHz": 2.89, "highest_NQR_line_MHz": 1.6}, "Rb2": {"Vzz_1e21_V_per_m2": 0.48, "asymmetry": 0.55, "Vzz_axis": "along b (towards a neighbouring H)", "isotope": "87Rb", "quadrupole_coupling_size_MHz": 1.54, "highest_NQR_line_MHz": 0.808}, "H1": {"Vzz_1e21_V_per_m2": 0.027, "asymmetry": 0.16, "isotope": "2H", "quadrupole_coupling_size_MHz": 0.0019, "highest_NQR_line_MHz": 0.0015}, "H2": {"Vzz_1e21_V_per_m2": -0.01, "asymmetry": 0.35, "isotope": "2H", "quadrupole_coupling_size_MHz": 0.0007, "highest_NQR_line_MHz": 0.0006}, "H3": {"Vzz_1e21_V_per_m2": -0.01, "asymmetry": 0.49, "isotope": "2H", "quadrupole_coupling_size_MHz": 0.0007, "highest_NQR_line_MHz": 0.0006}}}, "structure": {"cell": {"a": 4.243, "b": 6.037, "c": 21.309}, "sites": [["Cs", "2a", 0, 0, 0], ["Rb", "4i", 0, 0, 0.2026], ["Rb", "4i", 0, 0, 0.3986], ["H", "2d", 0.5, 0, 0.5], ["H", "4j", 0.5, 0, 0.1073], ["H", "4j", 0.5, 0, 0.3017]], "relaxed_in": "r²SCAN+rVV10", "starting_structure": "a calculated one from the Alexandria database"}, "ground_state": {"method": "r²SCAN+rVV10", "program": "dft", "energy_above_hull_meV_per_atom": 6, "magnetic_order": "none"}, "notes_on_the_results": {"notes": ["Where the asymmetry is near 1, Vzz's sign and axis say little."]}, "run_times": {"this_property": ["r²SCAN+rVV10 single point with electric field gradients (10 atoms, 200 k-points): 34 s on 4 vCPUs (Intel Xeon)."]}}